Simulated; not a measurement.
{"formula": "TiO2", "space_group": "I4_1/amd", "property": "point defect", "of": {"defect": "interstitial O"}, "method": {"name": "r²SCAN supercell at one k-point, searched from several starting structures in PBEsol, relaxed in VASP, given its energies by single points in our DFT code, corrected for its size, and set against HSE06's band edges, with VASP's changes of energy in a larger supercell of 144 atoms", "program": "VASP 6.6.1 for the supercells' structures, with our DFT code for their energies, our DFT code for the band edges and the permittivity, and pydefect 0.10.1 for the correction", "known_error": "This sort of defect wasn't checked systematically, but donors' levels deeper than 0.1 eV were 0.4 eV from measured ones on average, and anion vacancies' 0.6 eV; formation energies were 0.5 eV off for Schottky and Frenkel pairs, nearly all in halides, and a like calculation of neutral oxygen vacancies was 0.8 eV off; those tests had no larger supercell. All those tests but the oxygen vacancies' had VASP's energies for the supercells, and not our DFT code's. The cells weren't relaxed again in our DFT code, which would usually change the energies only slightly. A capture's relaxation and emission peak are more sensitive to that."}, "notes": ["Charges from +4 to −2 were calculated, in a supercell of 72 atoms whose images lie 9.6 Å apart. There, at one mean-value k-point, away from Γ, VASP relaxed 27 defect structures with PBEsol, and then, with r²SCAN, the best at each charge that the defect held. A relaxation stops, often at its first step in the second functional, once it is predicted to gain under 4 meV more in the first or 8 meV in the second, and that gain is counted. One that runs out of steps may have up to 50 meV left. The size correction (after Kumagai and Oba) uses a static permittivity of 27 to 57 by axis.", "Each charge's spin was chosen in PBEsol, at a k-point that splits degenerate levels, so a higher one may be the true one. Only the nearest neighbours are listed, so longer bonds may be left out. In such a compound of Ti, HSE06's gap may be too wide as well as too narrow, and the levels' depths err with it. The edges' error also passes into the formation energies of charged states, and of those with a shallow or localised carrier.", "The remaining notes are on the crystal's structure and ground state.", "The gap in r²SCAN is typically 20 to 30% too narrow, by our tests."], "caution": "Some of these results are doubtful; see the notes after them.", "values": {"host_band_gap_eV": 3.64, "stable_charges": [3, 0, -2], "further_charges_may_be_stable": true, "transition_levels": [{"charges": "+3/0", "above_valence_band_eV": 1.11, "below_conduction_band_eV": 2.53}, {"charges": "0/-2", "above_valence_band_eV": 2.73, "below_conduction_band_eV": 0.9}], "formation_energy_with_fermi_level_at_valence_band_top_eV": {"+3": -0.84, "+2": 0.29, "+1": 1.76, "0": 2.49, "-1": 5.41, "-2": 7.96}, "formation_energy_with_fermi_level_in_mid_gap_eV": 2.49, "growth_for_these_energies": {"favours_the_defect": "most", "chemical_potentials_from_elements_at_0_K_eV": {"O": -1.1}, "in_equilibrium_with": ["O₂ gas at 1000 K and 1 bar"]}, "opposite_growth": {"chemical_potentials_from_elements_at_0_K_eV": {"O": -4.0}, "in_equilibrium_with": ["solid Ti₅O₉"], "adds_to_formation_energy_eV": 2.9}, "unpaired_electrons": {"+3": 1, "0": 0, "-2": 0}, "capture_of_a_carrier": {"charge_before": 3, "captures": "electron", "zero_phonon_line_eV": 2.51, "relaxation_energy_eV": 1.02, "mean_phonon_energy_meV": 87, "huang_rhys_factor": 11.8, "classical_barrier_to_nonradiative_capture_eV": 0.54, "emission_peak_if_radiative_eV": 1.49, "emission_width_at_300_K_eV": 0.73}}, "structure": {"origin_choice": 2, "cell": {"a": 3.778, "c": 9.583}, "sites": [["Ti", "4a", 0, 0.75, 0.125], ["O", "8e", 0, 0.25, 0.0823]], "relaxed_in": "r²SCAN", "starting_structure": "a measured one from the Crystallography Open Database"}, "ground_state": {"method": "r²SCAN", "program": "our DFT code", "energy_above_hull_meV_per_atom": 0, "magnetic_order": "none"}, "notes_on_the_results": {"notes": ["Aligned by the mean electrostatic potential, HSE06's valence-band top lies 0.63 eV below r²SCAN's, and its conduction-band bottom 0.49 eV above r²SCAN's, whose gap is 2.51 eV with the supercell's settings. Unless it is said below, a deep level stays put while those edges move, so its depth changes by that edge's shift.", "The formation energies and levels are from single points in our DFT code with r²SCAN, at the same k-point, on the structures that VASP relaxed: the perfect cell's and the defect's at charges of +4, +3, +2, +1, 0, −1 and −2, and also as the trapped hole distorts it. The elements' energies are our DFT code's too, as the chemical potentials are. The structures, the spins, the orbitals that decide which states count, the changes in the larger supercell and the relaxation that follows a capture are VASP's. So are r²SCAN's own gap and band edges above.", "With r²SCAN, VASP also relaxed the states that are stable or nearly so in a larger supercell, of 144 atoms whose images lie 12.2 Å apart, and corrected them likewise. That changed their energies by +0.11 eV at +4, +0.05 eV at +3, +0.02 eV at +2, +0.04 eV at +1, −0.02 eV at 0, 0.00 eV at −1 and +0.01 eV at −2. The results include those changes, while the structures, the relaxation that follows a capture and any other state's energy are the first cell's. Counting from the valence-band top, the first cell alone gave (+4/+3) at 0.34 eV; (+3/0) at 1.13 eV; (0/−2) at 2.72 eV. Not all of that is settled.", "The level (+3/0) takes more than one electron at once (negative U), and there the charge +2 lies 0.02 eV higher and +1 lies 0.38 eV higher. The level (0/−2) takes more than one electron at once (negative U), and there the charge −1 lies 0.18 eV higher. It isn't clear whether one of its orbitals shifts with a band edge from r²SCAN to HSE06, which leaves its level (+4/+3) unsettled.", "At a charge of −2, it has 3 Ti at 1.90 to 2.21 Å and 1 O at 2.27 Å, and one O atom has moved 0.9 Å away from it. At a charge of 0, it has 1 O at 1.48 Å, and one O atom has moved 0.7 Å away from it. At a charge of +3, with one unpaired electron and 77% of the atoms' spin on three O, it has 2 O at 1.37 Å. At a charge of +4, it has 2 O at 1.37 Å.", "From its element at 0 K, whatever else that would form, it costs 1.10 eV less.", "At a charge of +3 the defect can capture an electron from the conduction-band bottom, which frees 2.51 eV. The atoms then move, and give 1.02 eV to phonons, so the emission peaks at 1.49 eV. Of that relaxation, 0.32 eV is the correction for the cell's size, mostly for the ions' polarisation beyond it. The motion and its forces are only those within the cell. By the forces that set off that motion, the phonons' mean energy is 87 meV, and so the Huang–Rhys factor is 12. That makes the band 0.70 eV wide at half its height in the cold, and 0.73 eV at 300 K. The two states' parabolas cross 0.54 eV up, which is the classical barrier to capture without light. Any error in HSE06's gap passes into these energies. This capture is at the level (+3/+2), 1.13 eV above the valence-band top and 2.51 eV below the conduction-band bottom. That isn't among the levels above, since the state at a charge of +2 misses being stable by 0.02 eV where it comes nearest. In that state, it has 2 O at 1.48 Å. Stiff modes rule the phonons' mean energy, so the Huang–Rhys factor is a lower bound. In our tests in GaN, this method's emission peaks were 0.15 to 0.9 eV too low.", "At a charge of +4, but for the move of the valence-band top to HSE06's, holes are bound hardly more deeply than in the perfect crystal, if at all, and may lie on the host. So that charge isn't counted. Whether a charge more positive than +3 is stable isn't known, since that turns on an energy that this method can't give.", "These numbers aren't settled, and are only for information. With the Fermi level at the valence-band top, the formation energy came out at −1.12 eV at a charge of +4. Counted from the valence-band top, the runs put the level (+4/+3) at 0.28 eV.", "O₂ is taken as no richer than at 1000 K and 1 bar, and all else is at 0 K. With the Fermi level less than 0.28 eV above the valence-band top its energy is below zero, so it would form until it had pushed the Fermi level back."]}, "run_times": {"this_property": ["Our DFT code, r²SCAN single point, 10 runs: from 3 s (6 atoms, 147 k-points) to 59 s (73 atoms, 1 k-point, spin-polarised, charged cell) on 4 vCPUs, summing to 5.2 min.", "Our DFT code, HSE06 single point with band energies (6 atoms, 147 k-points, bands at 5 k-points): 23 s on 16 vCPUs (AMD EPYC).", "Our DFT code, r²SCAN single point with band energies, 2 runs (6 atoms, 243 k-points): 7 s (bands at 4 k-points) and 7 s (bands at 22 k-points) on 4 vCPUs.", "Our DFT code, r²SCAN DFPT Γ-point phonons, permittivity and Born charges with their ground state (6 atoms, 200 k-points, further k-points of its own for the field's response): 23 s on 4 vCPUs (Intel Xeon).", "pydefect, finite-size charge corrections, 49 runs: 2 to 8 s each on 4 vCPUs, summing to 2.6 min.", "Its runs, timed or not, include those on the perfect crystal, and any on an element, but not those behind its hull of competing phases."]}}